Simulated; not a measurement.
{"formula": "TaCrNi6", "space_group": "Pmm2", "property": "magnetic moments under pressure", "method": {"name": "r²SCAN, from cells of slightly less and more volume with the shape and atoms relaxed, at 0 K", "program": "dft", "known_error": "In our tests of r²SCAN on three strongly magnetic metals, the net moment's fall with pressure was within 12% of the measured one in two of them, but three times too small in YFe₂, and in 29 crystals whose d ln m/d ln V was 1 or more, another meta-GGA found no magnetic order in half, and typically differed by a factor of two in the rest."}, "notes": ["The values leave out spin–orbit coupling.", "The remaining notes are on the crystal's structure and ground state.", "r²SCAN puts the magnetic metals Cr, Fe and Co too low in energy beside many of their compounds, so one that has been made can seem unstable, most of all where that element is among its competing phases.", "r²SCAN can give a metal moments that are too large, or that the real one lacks, and can choose the wrong order."], "values": {"log_moment_slope_with_log_volume": 1.55, "hydrostatic_bulk_modulus_GPa": 217}, "structure": {"cell": {"a": 4.122, "b": 5.048, "c": 4.422}, "sites": [["Ta", "1a", 0, 0, 0], ["Cr", "1d", 0.5, 0.5, 0.3118], ["Ni", "1b", 0, 0.5, 0.9911], ["Ni", "1c", 0.5, 0, 0.3473], ["Ni", "2g", 0, 0.2564, 0.4946], ["Ni", "2h", 0.5, 0.2589, 0.8172]], "relaxed_in": "r²SCAN", "starting_structure": "a guess, made by putting other elements into another crystal's structure, and relaxing or resizing it with learned potentials"}, "ground_state": {"method": "r²SCAN", "program": "dft", "energy_above_hull_meV_per_atom": 23, "magnetic_order": "antiferromagnetic"}, "notes_on_the_results": {"notes": ["With 2% less and more volume (steps of 0.02 in ln V), and the shape and atoms relaxed, in the same magnetic order, the pressure changes by +4.55 and −4.14 GPa, which is a bulk modulus of 217 GPa. Each 1% of volume changes a by 0.31%, b by 0.35% and c by 0.33%.", "The integral of the spin density's size, which is 0.45 μB per atom, changes by −3.17% when squeezed and by +3.04% when stretched, so d ln m/d ln V is 1.55."]}, "run_times": {"this_property": ["r²SCAN relaxation in a fixed cell, 6 runs (16 atoms, 8×8×8 k-mesh, spin-polarised): from 70 s (2 steps) to 3.1 min (4 steps) on 16 vCPUs, summing to 11 min."]}}